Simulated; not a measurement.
{"formula": "MgPaF6", "space_group": "I4/m", "property": "band gap", "method": {"name": "HSE06, without phonons or spin–orbit coupling", "program": "dft", "known_error": "We have no test on such magnets, and in our tests on four magnetic dioxides of actinides HSE06 missed the measured gap by 0.3 eV on average."}, "notes": ["Spin–orbit coupling, which is left out, splits a partly filled f shell, and may change this gap markedly.", "Coordinates of k are in the reciprocal axes of the conventional cell.", "The remaining notes are on the crystal's structure and ground state.", "Few compounds of Pa have been made, so a missing competing phase is likelier than usual.", "A partly filled 5f shell has several states in r²SCAN, and a calculation can end in one that is up to 0.1 eV per atom above the lowest, with another gap and another ranking of the magnetic orders.", "r²SCAN puts the filled 5f levels of protactinium too high and the empty ones too low, so the real gap may be much wider than r²SCAN's, as it was by 1.5 to 2 eV in our tests of three dioxides.", "r²SCAN can choose the wrong magnetic order, or give one to a crystal that really has none."], "caution": "The crystal's structure or ground state is in some doubt; see the notes after the results.", "values": {"band_gap_eV": 3.9, "gap_type": "direct", "valence_top_at": "zone-boundary point k = (0.5, 0, 0.5)", "conduction_bottom_at": "zone-boundary point k = (0.5, 0, 0.5)", "least_direct_gap_eV": 3.9, "band_gap_with_spin_orbit_eV": null, "sizes_of_the_largest_moments_within_atomic_spheres_μB": {"Pa": 0.79}}, "structure": {"cell": {"a": 5.844, "c": 8.366}, "sites": [["Mg", "2a", 0, 0, 0], ["Pa", "2b", 0, 0, 0.5], ["F", "4e", 0, 0, 0.2369], ["F", "8h", 0.1974, 0.2757, 0]], "relaxed_in": "r²SCAN", "starting_structure": "a calculated one, made by putting other elements into a structure from the Materials Project or the Crystallography Open Database and relaxing it with the learned potential PET-OMat"}, "ground_state": {"method": "r²SCAN", "program": "dft", "energy_above_hull_meV_per_atom": 32, "band_gap_eV": 1.82, "band_gap_with_spin_orbit_eV": 1.53, "magnetic_order": "ferromagnetic", "kind_of_order_is_decided_in_this_method": false}, "notes_on_the_results": {"notes": ["Both edges belong to the majority spin.", "The valence bands are as high at the zone-boundary point k = (0.5, 0.5, 0), to within 0.01 eV.", "HSE06 with spin–orbit coupling isn't set up here for magnets. The change that the coupling makes in r²SCAN would leave a gap of 3.61 eV, but what it does to this partly filled shell there needn't hold in HSE06.", "The remaining notes are on the crystal's structure and ground state.", "The ground state's moments on protactinium are the spins alone, without the orbital moments that spin–orbit coupling brings. The real moments on protactinium, and their order, may be quite different, or they may vanish.", "The magnetic order is undecided, since the lowest states are too close to rank with confidence."]}, "run_times": {"this_property": ["HSE06 single point, 2 runs (8 atoms, 4×4×4 k-mesh, spin-polarised): 16 to 33 s each on 16 vCPUs (AMD EPYC).", "PBEsol+U single point, 2 runs (8 atoms, 16 k-points, spin-polarised): 4 to 6 s each on 4 vCPUs (Intel Xeon 6975P-C).", "PBEsol+U search for the lowest filling of the orbitals (8 atoms, 16 k-points, spin-polarised, light settings): 3 s on 4 vCPUs (AMD EPYC 9R45).", "Together these used 14 vCPU-minutes."]}}